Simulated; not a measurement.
{"formula": "RuPtGa2", "space_group": "P4/mmm", "property": "Bader charges", "method": {"name": "r²SCAN, with Bader's analysis of the density", "program": "our DFT code", "known_error": "In our tests on over 100 crystals, our DFT code's and VASP's mean charges of an element differed by 0.01 e in the median, and by about 0.3 e at most, in perchlorates, where our DFT code's match a calculation with all the electrons."}, "notes": ["A Bader charge is not an oxidation state: in a salt it's usually smaller, and in an alloy it also counts how the atoms share the space.", "Our own script averages the atoms' charges, and gives any maximum of the density on a bond between two like atoms of a non-metal or metalloid to those atoms.", "Electrons between the atoms, as in an electride, count as an atom's unless the density has a maximum there.", "The values leave out spin–orbit coupling."], "caution": "The crystal's structure or ground state is in some doubt; see the notes after the results.", "values": {"mean_charges_e": {"Ru": -0.46, "Pt": -0.99, "Ga": 0.73}, "mean_basin_volumes_Å3": {"Ru": 16.3, "Pt": 18.5, "Ga": 10.6}}, "structure": {"cell": {"a": 4.199, "c": 3.176}, "sites": [["Ru", "1a", 0, 0, 0], ["Pt", "1c", 0.5, 0.5, 0], ["Ga", "2e", 0, 0.5, 0.5]], "relaxed_in": "r²SCAN", "starting_structure": "a calculated one from the Alexandria database"}, "ground_state": {"method": "r²SCAN", "program": "our DFT code", "energy_above_hull_meV_per_atom": 29, "magnetic_order": "none"}, "notes_on_the_results": {"notes": ["The remaining notes are on the crystal's structure and ground state.", "Learned potentials relaxed some other structures of this formula and put them higher, and DFT didn't calculate them, so one may still be lower."]}, "run_times": {"this_property": ["Our DFT code, r²SCAN single point with Bader charges (4 atoms, 3,630 k-points): 24 s on 4 vCPUs (AMD EPYC)."]}}